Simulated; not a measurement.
{"formula": "Co2Al5", "space_group": "P6_3/mmc", "property": "sound speeds, the Debye temperature, and rough estimates of the thermal conductivity", "method": {"name": "Christoffel's equation for sound, starting from the crystal as relaxed in optB88-vdW", "program": "VASP 6.6.1", "run_in": "optB88-vdW", "by_quantity": ["Debye temperature, longitudinal speed of sound, transverse speed of sound: optB88-vdW, from the elastic constants"], "in_general": "The elastic constants, from strained cells in the ground state's own method, give the speeds and the Debye temperature. Cahill's model gives the conductivity of a glass, and Slack's formula a rough one for the crystal, with no scattering calculated and the anharmonicity guessed from Poisson's ratio. In our test on 51 measured crystals, with r²SCAN's elastic constants, Slack's was typically off by a factor of 2.6, either way. The ground state's own program gives the stresses. Our own scripts fit the elastic constants to them, and apply the published formulas."}, "structure": {"cell": {"a": 7.671, "c": 7.574}, "sites": [["Co", "2c", "1/3", "2/3", 0.25], ["Co", "6h", 0.8712, 0.7424, 0.25], ["Al", "2a", 0, 0, 0], ["Al", "6h", 0.5316, 0.0632, 0.25], ["Al", "12k", 0.1942, 0.3884, 0.0601]], "relaxed_in": "optB88-vdW", "starting_structure": "a measured one from the Crystallography Open Database"}, "values": {"longitudinal_sound_speed_of_a_polycrystal_in_km/s": 7.33, "shear_sound_speed_of_a_polycrystal_in_km/s": 4.32, "Debye_mean_of_the_sound_speeds_in_km/s": 4.78, "highest_sound_speed_in_any_direction_in_km/s": 7.74, "lowest_sound_speed_in_any_direction_in_km/s": 4.0, "acoustic_impedance_of_a_polycrystal_in_MRayl": 31.9, "Debye_temperature_from_the_elastic_constants_in_K": 594, "least_lattice_thermal_conductivity_at_300_K_by_Cahill's_model_in_W/(m_K)": 1.24, "lattice_thermal_conductivity_at_300_K_by_Slack's_formula_in_W/(m_K)": null}, "notes_on_the_results": {"notes": ["Sound, from the elastic constants by VASP's optB88-vdW: in a polycrystal 7.33 km/s lengthwise and 4.32 in shear, from a bulk modulus of 125 GPa, a shear modulus of 81.2 GPa and a density of 4.35 g/cm³. Its acoustic impedance is 31.9 MRayl.", "The three waves' speeds in km/s are 7.18, 4.47 and 4.00 along a; 7.74, 4.47 and 4.47 along c. Over all directions they range from 4.00 to 7.74.", "Debye temperature: 594 K, from a mean speed of 4.78 km/s, which is over the single crystal's directions and weights the slowest waves most.", "Cahill's model gives 1.24 W/(m K) at 300 K for the conductivity that its lattice would have as a glass, which is roughly the least that it could have.", "In optB88-vdW it is a metal, whose electrons carry and scatter heat, so Slack's estimate is left out."]}, "run_times": {"this_calculation": ["The learned potential PET-OMat, finite-difference Hessian to precondition DFT's relaxation, 4 runs (28 atoms): 9 to 11 s each on 4 vCPUs (Intel Xeon), summing to 41 s.", "VASP, optB88-vdW relaxation in a fixed cell for the elastic constants, 4 runs (28 atoms, 8×8×8 k-mesh): from 16 min (2 steps) to 67 min (4 steps) on 32 vCPUs, summing to 2.4 h.", "Together these used 75 vCPU-hours."]}}